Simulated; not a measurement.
{"title": "Selective deposition: RuCp₂ [bis(cyclopentadienyl)ruthenium] on a layer of the inhibitor Hacac [acetylacetone (enol)] on bare Cu(111)", "layer": {"each_molecule_binds_by": "Hacac → C₅H₇O₂* + ½ H₂", "molecules_in_the_full_cell": 4, "molecules_per_nm2": 2.7, "note": "The layer is taken as given here, whether or not it would form and last at a process's temperature."}, "notation": "A star marks what is bound to the surface, and an inhibitor's group is written as its formula in square brackets.", "series": [{"series": "Selective deposition: RuCp₂ [bis(cyclopentadienyl)ruthenium] on a layer of Hacac [acetylacetone (enol)] on each surface", "what_changes": "the surface"}, {"series": "Selective deposition: each precursor on a layer of Hacac [acetylacetone (enol)] on bare Cu(111)", "what_changes": "the precursor"}, {"series": "Selective deposition: RuCp₂ [bis(cyclopentadienyl)ruthenium] on a layer of each inhibitor on bare Cu(111)", "what_changes": "the inhibitor"}], "method": {"slab": "The slab was cut from the bulk crystal, with 4 atomic layers. The lowest 2 are held at the bulk's places. Its pattern was then repeated in a wider cell. Learned potentials proposed the layer's packing. For this record DFT relaxed all but the 54 held atoms of the slab's 164 (Cu₁₀₈C₂₀H₂₈O₈), in a periodic cell of 13.08 by 13.08 Å at 120° (1.48 nm²) that is 27.5 Å high. Those atoms and that height are the full layer's.", "dft": "Plane-wave PAW DFT, with a cutoff of 540 eV (around which the plane waves fade out), a 2×2 mesh of k-points shifted from Γ by 0.5 and 0.5 of a step, Gaussian smearing of 0.2 eV and a dipole correction. Each gas is one molecule in a box, at the same cutoff. Structures were converged on r²SCAN+rVV10's own forces, to 0.05 eV/Å, or at worst 0.1, unless a doubt says otherwise, by our optimiser, in which a learned potential only chooses the next point. Each energy is then a single point with a search for lower electronic states, magnetic ones included. The values in optB88-vdW and rev-vdW-DF2 are such single points on r²SCAN+rVV10's structures, and not those methods' own minima or saddles.", "search": "The structures were proposed by the potential PET-MAD (PET-MAD-S 1.6, learned from r²SCAN without spin), with D3(BJ) added. For binding, the whole precursor was dropped on the layer from up to 32 starts, and the lowest were briefly annealed with the layer. A reaction's own start counts as bound too, unless the potential's way in to it has a hump that would hinder it. A lower start behind such a hump is noted, or listed as a reaction if it binds by over 1.8 eV. Each search's energies count from the lowest, in DFT, of a few forms of the layer alone, among them any lower one that it had itself made. These reactions were searched, unless a note says otherwise: the sort that is fastest on the clean face and up to two others, at the roomiest places that the layer leaves, and the likeliest of a few sorts of attack on the inhibitor. For each, the precursor was lowered into the layer from up to 32 starts, held with its bonds half made, and annealed. The lowest structures were climbed to saddles, or scanned along those bonds. Where the top was low, the precursor was also drawn back out by stages, to look for a higher point on its way in. DFT then converged the best path's top and its products, but didn't follow the path between them. A saddle has a negative curvature in DFT along the reacting bonds, and may have soft unstable motions besides. Where none was reached, the top is a structure that springs held, without the springs' energy, which can lie above or below the true saddle. Where the way in has a top too, the values are for the one whose free energy at 500 K is estimated to be higher, and each rate takes whichever is higher by its own method and temperature. A second learned potential also annealed some of the best structures, and its structure is used where DFT found that clearly lower. A lower pose or path, or another reaction altogether, may exist.", "states": "All of these are r²SCAN+rVV10's, unless a key names another method. An atom's number is its place in the cell, and a bonded neighbour is any atom within about 1.3 times the sum of the covalent radii, which at a saddle can be a mere contact. Energies count from the surface before the step, with any arriving gas far away. The dipole is the whole cell's, and is positive where its positive end is on top. The room above a site is the mean distance to the inhibitors' nearest heavy atom from points 1.5, 3 and 4.5 Å above it, each counted up to 6 Å. Positions are those of the precursor and the atoms that hold it, with the vacuum along +z.", "rates": "Rates are by transition-state theory, from each named method's energies on r²SCAN+rVV10's structures, with a value for each temperature. The spread is the range of the methods' logarithms. rev-vdW-DF2 and optB88-vdW are close kin, so their agreement shows little. Gases are ideal, with their translation, rigid rotation, symmetry number and spin. Estimated vibrations come from a rule of ours, which turns a gas's rigid motions into soft vibrations and is fitted to calculated ones, so their prefactors are only typical ones. On 919 calculated states, most of them outside that fit, it misses the free energy's thermal part by 12% on average (about 13-fold in a rate at 280 °C), and by far more with bulky ligands, so it's shifted to match a like calculated state where there is one. For a bulky precursor that is bonded or reacting on an insulator's layer, that shift instead comes from fits of ours to how tightly its structure is held, made on about 4,000 calculated states. With each face left out in turn, they miss those states' thermal part by 5% on average (about threefold in a rate at 250 °C). They're less sure in the most crowded states, and at a top that is no saddle. On a conductor's layer the same fits are used, and are less sure, since they were made on insulators. They're corrected there by half of their mean miss on the clean face, for that precursor or else for others. Every site is taken to cover 0.2 nm², to match the calculated one, to ignore its neighbours and to trap each molecule that strikes it while it's empty. Desorption follows from that by detailed balance. “At once” marks a constant over kT/h, about 10¹³ s⁻¹, where this theory fails and no spread is given. A reaction's rate is how fast an unreacted site is converted for good, if that were its only reaction. A product can fall back until its by-product leaves, or until a further step uses it up, which is assumed to take a second. Only the time that a site spends unreacted is counted, so a rate can exceed that step's. An H atom that splits off an arriving molecule on a metal is assumed not to return. The rate includes the wait for a molecule, so it can't exceed the collisions, and methods that all reach that limit may still differ on the barrier. Tunnelling, other conformers and a weakly bound molecule's free gliding are left out, so the spread isn't the whole error. These are single steps on an ideal face, and not rates of growth."}, "known_errors": ["This method's transition states missed our check against measurements: r²SCAN+rVV10 put 18 of 19, mostly of small molecules on silicon and metals, lower against the gas than experiments do, and was off by 0.38 eV on average (76% of their mean size, or 3.7 decades in a rate at 250 °C), and rev-vdW-DF2 by 0.30 eV (59%). A second check judged r²SCAN+rVV10's mean errors by pass marks that we fixed beforehand. Its measurements are mostly of small molecules, and its desorptions mostly of weakly bound ones, near 200 K. The 55 free-energy barriers to desorption from metals were 22% off, mostly too high, which passes, but is no better than guessing one value for all (rev-vdW-DF2 was 30% off, mostly too low, and misses). Without Au and Ag r²SCAN+rVV10's error is 32%, which would miss. The 31 on bare oxides and graphite were 18% off, which passes (rev-vdW-DF2 was 29% off, and misses). The 20 prefactors of desorption were 1.5 decades off, mostly too high, which only just passes, but is no better than guessing one value for all. The 16 free-energy barriers to a first reaction on metals were 26% off, mostly too low, which misses (rev-vdW-DF2 was 26% off, mostly too low, and misses). The 14 free-energy barriers to a layer's decomposition on metals were 51% off, mostly too high, which misses, and is no better than guessing one value for all (rev-vdW-DF2 was 50% off, and misses). The worst was four times too high, in a perfect layer that left its fragments no free site, and 3 more layers gave no value. The 10 chances that a precursor reacts at a collision were 4.2 decades off, too high in 8, which misses, and is no better than guessing one value for all (rev-vdW-DF2 was 4.0 decades off, too high in 8, and misses). About half of those references are our estimates from the dose that saturates a face, whereas the calculation is for its best site. The 12 chances that H₂ or CH₄ reacts at a collision with a metal were 1.6 decades off, too high in 12, which passes (rev-vdW-DF2 was 1.0 decades off, too high in 10, and passes). The 43 full layers' densities were 27% off, which misses. On metals the outcome was right for 42 of 43 molecules that react on heating, and 18 of 27 that leave whole, which misses. Another 5 of its slowest cases hadn't ended. No rate was checked for a precursor of Mo, Ru or Hf, on a native oxide, or for any precursor on a layer.", "The layer is one packing in a small periodic cell, on an ideal slab, and a missing molecule repeats in every cell. A real layer has a range of gaps, and boundaries and dirt, and can spread aside to make room. A co-reactant can also change it, as by hydrolysing a silane's remaining ligands. So these numbers don't say whether a real film grows. No barrier in a layer has been checked against a measurement.", "Forty cases on layers were searched again, from another seed and with twice the effort. In r²SCAN+rVV10, 76 bound states moved by 0.06 eV on average (5% of the binding), and three were lower by 0.2 to 0.9 eV. 126 reactions' tops moved by 0.15 eV (13% of their mean distance from the gas's level): 12 were lower by 0.2 to 1.3 eV, and 14 higher by 0.2 to 1.0. So the fastest rate at 250 °C moved over a hundredfold on 17 of 75 faces. Both searches share their potentials and their rules for sites, and can miss the same path.", "Outside the rates, energies are electronic ones, extrapolated to no smearing, with no zero-point, thermal or entropy terms and no spin–orbit coupling. They hold for this slab and coverage, and the slab's size wasn't varied for this case.", "These are calculated steps on ideal slabs, and no forecast of whether or where a film grows, even where the methods agree. A rule that we built on such steps called 22 of 50 published cases of selective deposition rightly (44%), where always saying “no selectivity” gets 25."], "on_the_full_layer": {"the_layer_alone": {"room_above_the_roomiest_site_Å": 2.5, "work_function_eV": 3.07, "dipole_e_Å": 1.56}, "binding": {"doubts": ["Some of these results are doubtful; see the notes after them."], "value": {"quantity": "adsorption energy of the whole precursor, which is negative where it binds", "eV": {"r²SCAN+rVV10": -0.59, "optB88-vdW": -0.66, "rev-vdW-DF2": -0.37}, "agreement": "The slab's 3 methods with dispersion agree on the sign, and span 0.29 eV, or 49% of r²SCAN+rVV10's value."}, "held_by": "no bond or hydrogen bond, going by distances", "shortest_distances_Å": {"its H to the face's Cu": 2.89}, "height_of_its_Ru_above_the_undisturbed_layer's_highest_heavy_atom_Å": 1.2, "bader_charge_of_the_bound_molecule_e": -0.04, "notes_on_the_results": {"doubts": ["The search moved inhibitors by up to 3.9 Å across the face, and the energies include that. No barrier to those moves was calculated, so the layer may block more than this shows."]}}, "reactions": [{"sort": "scission of one of its C–H bonds", "equation": "RuCp₂ → C₁₀H₉Ru* + H*, by C–H scission", "outcome": "DFT converged a saddle, which in the learned potential leads from the whole precursor to the products.", "doubts": ["Some of these results are doubtful; see the notes after them."], "values": [{"quantity": "energy of the saddle, from the layer and the gas apart", "eV": {"r²SCAN+rVV10": 0.89, "optB88-vdW": 1.02, "rev-vdW-DF2": 1.22}, "agreement": "The slab's 3 methods with dispersion agree on the sign, and span 0.33 eV, or 37% of r²SCAN+rVV10's value."}, {"quantity": "barrier, from the bound precursor to the saddle", "eV": {"r²SCAN+rVV10": 1.48, "optB88-vdW": 1.69, "rev-vdW-DF2": 1.59}, "agreement": "The slab's 3 methods with dispersion span 0.21 eV, or 14% of r²SCAN+rVV10's value."}, {"quantity": "that top less the same reaction's on the clean face, each from its own reactants apart, in its own cell and at its own best site, which needn't be the same one", "eV": {"r²SCAN+rVV10": 0.67, "optB88-vdW": 0.62, "rev-vdW-DF2": 0.75}, "agreement": "The slab's 3 methods with dispersion agree on the sign, and span 0.13 eV, or 19% of r²SCAN+rVV10's value."}, {"quantity": "reaction energy with all the products on the surface, from the layer and the gas apart", "eV": {"r²SCAN+rVV10": 0.06, "optB88-vdW": 0.34, "rev-vdW-DF2": 0.53}, "agreement": "The slab's 3 methods with dispersion agree on the sign, and span 0.47 eV, about a value near zero."}], "states": [{"state": "the reaction's top", "energy_eV": 0.89, "lengths_Å": {"C167–H172": 1.64, "H172–Cu87": 1.9, "C167–Cu88": 2.01}, "height_of_its_Ru_above_the_undisturbed_layer's_highest_heavy_atom_Å": 0.2, "bonded_neighbours_Å": {"Cu87": "9 Cu at 2.47 to 2.54", "Cu88": "H172 1.64, C167 2.01, 9 Cu at 2.49 to 2.60", "C167": "C168 1.44, C166 1.44, Cu88 2.01, Ru165 2.25", "H172": "Cu88 1.64"}, "bader_charges_e": {"Cu87": 0.03, "Cu88": 0.17, "C167": -0.27, "H172": -0.06}, "work_function_eV": 2.79, "dipole_e_Å": 1.79}, {"state": "the products on the surface", "energy_eV": 0.06, "lengths_Å": {"C167–H172": 5.08, "H172–Cu87": 3.89, "C167–Cu88": 2.27}, "height_of_its_Ru_above_the_undisturbed_layer's_highest_heavy_atom_Å": 0.0, "bonded_neighbours_Å": {"Cu87": "C167 2.08, 9 Cu at 2.46 to 2.73", "Cu88": "C167 2.27, 9 Cu at 2.48 to 2.55", "C167": "C166 1.46, C168 1.46, Cu87 2.08, Cu88 2.27, Cu92 2.29, Ru165 2.23", "H172": "Cu82 1.71, Cu84 1.73, Cu104 1.73"}, "bader_charges_e": {"Cu87": 0.17, "Cu88": 0.12, "C167": -0.44, "H172": -0.31}, "work_function_eV": 2.91, "dipole_e_Å": 1.67}], "positions_Å": {"the reaction's top": "Cu87 2.89 2.50 12.14; Cu88 5.07 3.75 12.27; Ru165 3.58 3.63 15.93; C166 5.21 2.47 15.08; C167 5.09 3.65 14.27; C168 5.26 4.76 15.16; C169 5.56 4.28 16.47; C170 5.52 2.85 16.42; H171 5.14 1.46 14.71; H172 3.78 3.72 13.28; H173 5.23 5.80 14.84; H174 5.78 4.88 17.34; H175 5.73 2.18 17.24; C176 1.55 3.00 15.44; C177 1.89 2.50 16.73; C178 2.15 3.61 17.58; C179 1.98 4.81 16.81; C180 1.60 4.43 15.49; H181 1.29 2.41 14.56; H182 1.93 1.46 17.01; H183 2.44 3.56 18.62; H184 2.09 5.82 17.18; H185 1.38 5.09 14.66"}, "notes_on_the_results": {"doubts": ["The search moved inhibitors by up to 2.7 Å across the face, and the energies include that. No barrier to those moves was calculated, so the layer may block more than this shows."]}}, {"sort": "an attack at the O that anchors the inhibitor, with a ligand going to the face's Cu", "equation": "[C₅H₇O₂]* + RuCp₂ → C₅H₅* + [C₅H₇O₂]Ru(C₅H₅)*", "outcome": "Its products didn't keep their bonds as DFT relaxed them."}], "not_searched": ["The clean face's reaction RuCp₂ → Ru(C₅H₅)* + C₅H₅* wasn't searched here."], "rates": {"celsius": [150, 250, 350], "gas_pressure_Pa": 10, "log10_collisions_with_a_site_per_second": [4.2, 4.2, 4.1], "the_whole_molecule": {"vibrations": "estimated", "entropy_of_adsorption_J_per_mol_K_at_250_C_and_1_bar": -160, "desorption": {"log10_prefactor_per_second_at_250_C": 16.3, "arrhenius_activation_energy_eV_at_250_C": {"r²SCAN+rVV10": 0.47, "optB88-vdW": 0.55}, "log10_rate_constant_per_second": {"r²SCAN+rVV10": [10.6, 11.7, 12.4], "rev-vdW-DF2": ["at once", "at once", "at once"], "optB88-vdW": [9.7, 11.0, 11.8]}}, "log10_share_of_sites_taken_if_it_did_not_react": {"r²SCAN+rVV10": [-6.4, -7.6, -8.3], "rev-vdW-DF2": [-8.9, -9.6, -10.0], "optB88-vdW": [-5.5, -6.8, -7.7], "spread": [3.4, 2.8, 2.3]}}, "reactions": [{"equation": "RuCp₂ → C₁₀H₉Ru* + H*, by C–H scission", "note": "By r²SCAN+rVV10 at 150 °C its H could return within a second, so its rate holds only if that H is carried off.", "vibrations": "estimated", "over_its_transition_state_from_the_bound_molecule": {"log10_prefactor_per_second_at_250_C": 11.2, "arrhenius_activation_energy_eV_at_250_C": {"r²SCAN+rVV10": 1.32, "rev-vdW-DF2": 1.43, "optB88-vdW": 1.53}, "log10_rate_constant_per_second": {"r²SCAN+rVV10": [-4.5, -1.5, 0.5], "rev-vdW-DF2": [-5.8, -2.6, -0.4], "optB88-vdW": [-7.0, -3.5, -1.2], "spread": [2.5, 2.0, 1.7]}}, "log10_reverse_rate_constant_per_second": {"r²SCAN+rVV10": [3.3, 5.1, 6.4], "rev-vdW-DF2": [5.1, 6.6, 7.6], "optB88-vdW": [5.1, 6.6, 7.6], "spread": [1.8, 1.5, 1.2]}, "log10_chance_that_a_colliding_molecule_reacts_before_it_leaves": {"r²SCAN+rVV10": [-15.1, -13.2, -11.9], "rev-vdW-DF2": [-19.0, -16.4, -14.5], "optB88-vdW": [-16.7, -14.5, -13.0], "spread": [3.9, 3.2, 2.6]}, "log10_rate_per_site_per_second": {"r²SCAN+rVV10": [-10.9, -9.1, -7.8], "rev-vdW-DF2": [-14.8, -12.2, -10.4], "optB88-vdW": [-12.5, -10.3, -8.8], "spread": [3.9, 3.1, 2.6]}}]}}, "on_the_layer_with_one_molecule_missing": {"the_layer_alone": {"room_above_the_roomiest_site_Å": 4.1, "work_function_eV": 3.22, "dipole_e_Å": 1.43}, "binding": {"value": {"quantity": "adsorption energy of the whole precursor, which is negative where it binds", "eV": {"r²SCAN+rVV10": -1.02, "optB88-vdW": -1.12, "rev-vdW-DF2": -0.84}, "agreement": "The slab's 3 methods with dispersion agree on the sign, and span 0.28 eV, or 27% of r²SCAN+rVV10's value."}, "held_by": "no bond or hydrogen bond, going by distances", "shortest_distances_Å": {"its H to the face's Cu": 2.68}, "height_of_its_Ru_above_the_undisturbed_layer's_highest_heavy_atom_Å": 0.9, "bader_charge_of_the_bound_molecule_e": -0.05}, "reactions": [{"sort": "scission of one of its C–H bonds", "equation": "RuCp₂ → C₁₀H₉Ru* + H*, by C–H scission", "outcome": "DFT converged a saddle, which in the learned potential leads from the whole precursor to the products.", "doubts": ["Some of these results are doubtful; see the notes after them."], "values": [{"quantity": "energy of the saddle, from the layer and the gas apart", "eV": {"r²SCAN+rVV10": 0.33, "optB88-vdW": 0.47, "rev-vdW-DF2": 0.64}, "agreement": "The slab's 3 methods with dispersion agree on the sign, and span 0.31 eV, or 94% of r²SCAN+rVV10's value."}, {"quantity": "barrier, from the bound precursor to the saddle", "eV": {"r²SCAN+rVV10": 1.35, "optB88-vdW": 1.59, "rev-vdW-DF2": 1.48}, "agreement": "The slab's 3 methods with dispersion span 0.24 eV, or 18% of r²SCAN+rVV10's value."}, {"quantity": "that top less the same reaction's on the clean face, each from its own reactants apart, in its own cell and at its own best site, which needn't be the same one", "eV": {"r²SCAN+rVV10": 0.11, "optB88-vdW": 0.07, "rev-vdW-DF2": 0.17}, "agreement": "The slab's 3 methods with dispersion agree on the sign, and span 0.10 eV, or 91% of r²SCAN+rVV10's value."}, {"quantity": "reaction energy with all the products on the surface, from the layer and the gas apart", "eV": {"r²SCAN+rVV10": -0.65, "optB88-vdW": -0.4, "rev-vdW-DF2": -0.2}, "agreement": "The slab's 3 methods with dispersion agree on the sign, and span 0.45 eV, or 69% of r²SCAN+rVV10's value."}], "states": [{"state": "the reaction's top", "energy_eV": 0.33, "lengths_Å": {"C152–H157": 1.69, "H157–Cu105": 1.65, "C152–Cu105": 2.0}, "height_of_its_Ru_above_the_undisturbed_layer's_highest_heavy_atom_Å": 0.3, "bonded_neighbours_Å": {"Cu105": "H157 1.65, C152 2.00, 9 Cu at 2.49 to 2.62", "C152": "C153 1.44, C156 1.44, Cu105 2.00, Ru151 2.23", "H157": "Cu105 1.65"}, "bader_charges_e": {"Cu105": 0.18, "C152": -0.28, "H157": -0.07}, "work_function_eV": 3.16, "dipole_e_Å": 1.49}, {"state": "the products on the surface", "energy_eV": -0.65, "lengths_Å": {"C152–H157": 4.95, "H157–Cu105": 3.91, "C152–Cu105": 2.06}, "height_of_its_Ru_above_the_undisturbed_layer's_highest_heavy_atom_Å": -0.1, "bonded_neighbours_Å": {"Cu105": "C152 2.06, 9 Cu at 2.47 to 2.71", "C152": "C156 1.45, C153 1.45, Cu105 2.06, Cu101 2.08, Ru151 2.25", "H157": "Cu88 1.73, Cu87 1.73, Cu85 1.73"}, "bader_charges_e": {"Cu105": 0.17, "C152": -0.39, "H157": -0.32}, "work_function_eV": 3.07, "dipole_e_Å": 1.56}], "positions_Å": {"the reaction's top": "Cu105 2.88 7.53 12.30; Ru151 3.52 6.35 16.03; C152 2.60 7.38 14.27; C153 3.15 8.32 15.21; C154 2.46 8.21 16.45; C155 1.51 7.15 16.32; C156 1.63 6.62 15.00; H157 3.55 6.39 13.29; H158 3.93 9.04 14.97; H159 2.62 8.81 17.33; H160 0.83 6.80 17.09; H161 1.05 5.79 14.59; C162 5.46 5.43 15.65; C163 4.45 4.42 15.72; C164 3.89 4.45 17.03; C165 4.53 5.49 17.76; C166 5.51 6.09 16.91; H167 6.06 5.66 14.78; H168 4.16 3.76 14.91; H169 3.11 3.80 17.41; H170 4.33 5.77 18.79; H171 6.17 6.89 17.18"}, "notes_on_the_results": {"doubts": ["The search moved inhibitors by up to 4.3 Å across the face, and the energies include that. No barrier to those moves was calculated, so the layer may block more than this shows."]}}, {"sort": "an attack at the O that anchors the inhibitor, with a ligand going to the face's Cu", "equation": "[C₅H₇O₂]* + RuCp₂ → C₅H₅* + [C₅H₇O₂]Ru(C₅H₅)*", "outcome": "Its products didn't keep their bonds as DFT relaxed them."}], "not_searched": ["The clean face's reaction RuCp₂ → Ru(C₅H₅)* + C₅H₅* wasn't searched here."], "rates": {"celsius": [150, 250, 350], "gas_pressure_Pa": 10, "log10_collisions_with_a_site_per_second": [4.2, 4.2, 4.1], "the_whole_molecule": {"vibrations": "estimated", "entropy_of_adsorption_J_per_mol_K_at_250_C_and_1_bar": -160, "desorption": {"log10_prefactor_per_second_at_250_C": 16.3, "arrhenius_activation_energy_eV_at_250_C": {"r²SCAN+rVV10": 0.91, "rev-vdW-DF2": 0.72, "optB88-vdW": 1.01}, "log10_rate_constant_per_second": {"r²SCAN+rVV10": [5.5, 7.6, 9.0], "rev-vdW-DF2": [7.6, 9.3, 10.4], "optB88-vdW": [4.3, 6.6, 8.1], "spread": [3.3, 2.7, 2.3]}}, "log10_share_of_sites_taken_if_it_did_not_react": {"r²SCAN+rVV10": [-1.3, -3.4, -4.8], "rev-vdW-DF2": [-3.4, -5.1, -6.3], "optB88-vdW": [-0.3, -2.4, -4.0], "spread": [3.1, 2.7, 2.3]}}, "reactions": [{"equation": "RuCp₂ → C₁₀H₉Ru* + H*, by C–H scission", "note": "By r²SCAN+rVV10 at 150 °C its H could return within a second, so its rate holds only if that H is carried off.", "vibrations": "estimated", "over_its_transition_state_from_the_bound_molecule": {"log10_prefactor_per_second_at_250_C": 11.8, "arrhenius_activation_energy_eV_at_250_C": {"r²SCAN+rVV10": 1.19, "rev-vdW-DF2": 1.32, "optB88-vdW": 1.43}, "log10_rate_constant_per_second": {"r²SCAN+rVV10": [-2.3, 0.4, 2.2], "rev-vdW-DF2": [-3.8, -0.9, 1.2], "optB88-vdW": [-5.2, -2.0, 0.3], "spread": [2.9, 2.4, 1.9]}}, "log10_reverse_rate_constant_per_second": {"r²SCAN+rVV10": [1.3, 3.5, 4.9], "rev-vdW-DF2": [3.0, 4.8, 6.1], "optB88-vdW": [2.6, 4.5, 5.9], "spread": [1.7, 1.3, 1.2]}, "log10_chance_that_a_colliding_molecule_reacts_before_it_leaves": {"r²SCAN+rVV10": [-7.8, -7.2, -6.7], "rev-vdW-DF2": [-11.5, -10.2, -9.2], "optB88-vdW": [-9.5, -8.6, -7.9], "spread": [3.7, 3.0, 2.5]}, "log10_rate_per_site_per_second": {"r²SCAN+rVV10": [-3.6, -3.0, -2.6], "rev-vdW-DF2": [-7.3, -6.0, -5.1], "optB88-vdW": [-5.5, -4.4, -3.7], "spread": [3.7, 3.0, 2.5]}}]}}, "run_times": ["annealing of the layer with the learned potential PET-MAD and D3(BJ), 2 runs (150 to 164 atoms): 570 to 746 s each on 16 vCPUs (AMD EPYC).", "search for the precursor's poses on the layer with the learned potential PET-MAD and D3(BJ), 2 runs (171 to 185 atoms): 907 to 921 s each on 16 vCPUs (AMD EPYC).", "search for the precursor's reaction in the layer with the learned potential PET-MAD and D3(BJ), 4 runs (171 to 185 atoms): 2,196 to 3,871 s each on 16 vCPUs (AMD EPYC, Intel Xeon).", "r²SCAN+rVV10 relaxation of a molecule in the DFT code, with the learned potential PET-MAD choosing the steps (21 atoms): 28 s on 8 vCPUs (AMD EPYC).", "r²SCAN+rVV10 single point of a molecule in the DFT code, with a search for lower electronic states (21 atoms): 63 s on 8 vCPUs (AMD EPYC).", "r²SCAN+rVV10 relaxation, with the learned potential PET-MAD choosing the steps, 16 runs (150 to 185 atoms): 105 to 2,104 s each on 16 vCPUs (AMD EPYC, Intel Xeon).", "anneals by molecular dynamics, and relaxations with a learned potential, and not DFT, 6 runs (171 to 185 atoms): 72 to 204 s each on one shared H100.", "r²SCAN+rVV10 single point, with a search for lower electronic states, 8 runs (150 to 185 atoms): 1,118 to 1,938 s each on 16 vCPUs (AMD EPYC, Intel Xeon).", "r²SCAN+rVV10 search for a saddle in the DFT code, with the learned potential PET-MAD choosing the steps, 4 runs (171 to 185 atoms): 447 to 2,417 s each on 16 vCPUs (Intel Xeon).", "rev-vdW-DF2 single point, with a search for lower electronic states, 8 runs (150 to 185 atoms): 520 to 1,065 s each on 16 vCPUs (AMD EPYC, Intel Xeon).", "optB88-vdW single point, with a search for lower electronic states, 8 runs (150 to 185 atoms): 506 to 1,837 s each on 16 vCPUs (AMD EPYC, Intel Xeon).", "rev-vdW-DF2 single point of a molecule in the DFT code, with a search for lower electronic states (21 atoms): 24 s on 8 vCPUs (AMD EPYC).", "optB88-vdW single point of a molecule in the DFT code, with a search for lower electronic states (21 atoms): 28 s on 8 vCPUs (AMD EPYC)."]}